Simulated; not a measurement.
{"title": "HF turning OH into H₂O, with NH₃ as the proton's relay, on hydroxylated α-Al₂O₃(0001), with 5.1 terminal OH and 5.1 bridging OH per nm²", "sort": "an anion's removal by an acid", "process": "chemical etching, by neutral molecules or atoms in a vacuum, with no ions, light or solvent", "equation": "*Al + *OH + HF(g) + NH₃(g) → *Al–F + H₂O(g) + NH₃(g)", "notation": "A star marks an atom that is bound to the rest of the solid, a dot a dangling bond, and (g) one molecule or atom in the gas.", "surface": "hydroxylated α-Al₂O₃(0001), with 5.1 terminal OH and 5.1 bridging OH per nm².", "molecules": ["HF, hydrogen fluoride", "NH₃, ammonia"], "series": [{"series": "A molecule parts over two of the surface's atoms (the etchant: HF; the surface: hydroxylated α-Al₂O₃(0001), with 5.1 terminal OH and 5.1 bridging OH per nm²; the atoms to which its halves are drawn: Al and OH)", "what_changes": "the proton's relay", "here": "NH₃"}, {"series": "A molecule parts over two of the surface's atoms (the etchant: HF; the proton's relay: NH₃; the atoms to which its halves are drawn: a cation and OH)", "what_changes": "the surface and its site", "here": "hydroxylated α-Al₂O₃(0001), with 5.1 terminal OH and 5.1 bridging OH per nm²; Al and OH"}], "method": {"slab": "The slab was cut from the bulk crystal, with 4 Al–O₃–Al layers, of which the lowest is held. Water was split on it, at places that were sought with the learned potential PET-MAD and ranked in r²SCAN+rVV10. Its back has the same ending, which is held too. For this record DFT relaxed all but the 56 held atoms of the slab's 182 (Al₅₆H₂₈O₉₈), in a periodic cell of 12.58 by 12.58 Å at 120° (1.37 nm²) that is 27.5 Å high. The cell's sides and the held atoms' places were set beforehand, with our DFT code, another plane-wave PAW code.", "dft": "Plane-wave PAW DFT in VASP 6.6.1, with a cutoff of 500 eV, the Γ point alone, Gaussian smearing of 0.01 eV and a dipole correction. Each gas is one molecule in a box, at the same cutoff. The PAW datasets are VASP's Al, F_GW_new, H_GW, N_GW_new and O_GW_new, whose projectors are applied in real space on slabs. Structures were converged on r²SCAN+rVV10's own forces, to 0.03 eV/Å unless a doubt says otherwise, by our optimiser, in which a learned potential only chooses the next point. Each energy is then a single point from a fresh start, with its total moment held at a whole number. Where a closed shell on a slab had orbitals that polarise easily, or a narrow gap, a start with opposed moments was tried too, and a triplet if that won, if the gap was narrow or, in r²SCAN+rVV10, if one atom had filled and empty levels close together. A molecule with a small gap was tried at other total moments. Other methods began from r²SCAN+rVV10's moments, and on a slab kept an open shell's total. The lowest state is given, and that search can miss a lower one. The values in HSE06-D3(BJ), rev-vdW-DF2 and RPBE are such single points on r²SCAN+rVV10's structures, and not those methods' own minima or saddles. RPBE has no dispersion term, so can put a state that dispersion binds, as it does a large adsorbed molecule, far too high. Short launches in RPBE start each run, seed its spins, and print the charges of r²SCAN+rVV10's orbitals, which they then hold still. Their energies and forces, of which VASP can warn, aren't used. HSE06's exact exchange is on VASP's coarser grid (PRECFOCK = Fast), which by an estimate puts about 1% of such cases off by 0.02 to 0.05 eV, or over 10% of a small value.", "search": "Paths were searched with the potential PET-MAD (PET-MAD-S 1.6, learned from r²SCAN without spin), with D3(BJ) added. From 1 choice of reacting atoms it relaxed 179 poses with the bonds half made, tried to climb from 35 of them to saddles, and drove the bonds from 42 other starts, and found 3 paths, repeats included. 4 of the lowest paths were then tried in DFT. The record gives one that runs downhill from the gas if there is one, and otherwise the lowest, preferring those without side reactions. Each saddle has a negative curvature in DFT, and was followed down on both sides. A lower path, or another reaction altogether, may exist. Any barrier between the gas and the path's start wasn't searched for in DFT. Beside those counts, a second search from 40 new starts, with another learned potential, offered DFT two further paths. The path that is given came from it. The lowest product was also sought by a second search, from new starts.", "zero_point_terms": "They are harmonic, from the vibrations of 13 atoms at and around the reacting bonds, with all the others held. DFT's are from central differences of 0.03 Å, which soften the turning of an X–H, so that a free H₂'s or HF's reads up to about 200i cm⁻¹. "}, "known_errors": ["This sort of step hasn't been checked against measurements. Where 17 saddles from the same search were set against experiments, mostly for small molecules on silicon and metals, r²SCAN+rVV10's energy from the gas was off by 0.38 eV on average (70% of their mean size), and too low in 16. These checks, and any counts of repeated searches, are from calculations in our DFT code, another code. The quickest 26 of 28 steps that were searched afresh in both codes had the same sort of outcome, though in one a search found only a part of the path. Their r²SCAN+rVV10 barriers and other energies differed by a mean 0.018 eV (under 2%), and by at most 0.05 eV but for two reaction energies (0.13 and 0.28 eV), whose searches probably found different products. The other 2 weren't compared.", "In a random 44 steps with a whole barrier, a harder search from another seed moved that by a mean 0.04 eV (3%), and lowered no highest saddle by over 0.05 eV, but in two it found only a barrier 0.3 or 0.5 eV (5 or 48%) higher. Of eight with a partial or stray path, it lowered one by 1.05 eV (75% of those barriers' mean). Of 11 with no barrier, it gave a saddle in one. ", "Energies are electronic ones, extrapolated to no smearing, with no zero-point, thermal or entropy terms and no spin–orbit coupling. They hold for this slab and coverage, and the slab's size wasn't varied for this case."], "doubts": ["Some of these results are doubtful; see the notes after them."], "reacting_bonds": {"mechanism_searched": "The molecule's F goes to Al. Its H goes to OH, which leaves as H₂O. The proton goes by way of NH₃, which takes it and gives up one of its own.", "site_and_mechanism": "over two bonded atoms", "bonds_to_form": ["Al155–F183", "N185–H184", "O170–H186"], "bonds_to_break": ["F183–H184", "N185–H186"], "bonds_free_to_break_or_stay": ["O170–Al155"]}, "outcome": "One saddle was found on the path. The step's largest rise is from the path's start to the products apart.", "values": [{"quantity": "barrier, for a later part of the step", "definition": "The energy of the saddle less that of the path's start.", "eV": {"r²SCAN+rVV10": 0.7, "HSE06-D3(BJ)": 0.62, "rev-vdW-DF2": 0.67, "RPBE": 0.43}, "agreement": "The slab's 3 methods with dispersion span 0.08 eV, or 11% of r²SCAN+rVV10's value.", "zero_point_term_to_add_eV": {"r²SCAN+rVV10": -0.07}}, {"quantity": "saddle's energy from the gas, for a later part of the step", "definition": "The energy of the saddle less that of the reactants apart. It's negative where the saddle lies below the gas's level.", "eV": {"r²SCAN+rVV10": -1.82, "HSE06-D3(BJ)": -1.66, "rev-vdW-DF2": -1.66, "RPBE": -0.96}, "agreement": "The slab's 3 methods with dispersion agree on the sign, and span 0.16 eV, or 9% of r²SCAN+rVV10's value. RPBE, without dispersion, has the same sign as r²SCAN+rVV10.", "zero_point_term_to_add_eV": {"r²SCAN+rVV10": 0.2}}, {"quantity": "reverse barrier, for a part of the step", "definition": "The energy of the saddle less that of the path's end.", "eV": {"r²SCAN+rVV10": 0.16, "HSE06-D3(BJ)": 0.14, "rev-vdW-DF2": 0.14, "RPBE": 0.13}, "agreement": "The slab's 3 methods with dispersion span 0.02 eV, or 12% of r²SCAN+rVV10's value.", "zero_point_term_to_add_eV": {"r²SCAN+rVV10": 0.01}}, {"quantity": "largest rise", "definition": "Each method's own largest rise from one state to a later one, between the reactants and the products, among the states that it calculated. In r²SCAN+rVV10 it's from the path's start to the products apart.", "eV": {"r²SCAN+rVV10": 1.99, "HSE06-D3(BJ)": 1.79, "rev-vdW-DF2": 1.84, "RPBE": 0.83}, "agreement": "The slab's 3 methods with dispersion span 0.20 eV, or 10% of r²SCAN+rVV10's value.", "zero_point_term_to_add_eV": {"r²SCAN+rVV10": -0.24}}, {"quantity": "adsorption energy", "definition": "The energy of the adsorbed complex less that of the reactants apart. It's negative where the gas binds, before it reacts. Only places near the reacting sites were searched.", "eV": {"r²SCAN+rVV10": -1.58, "HSE06-D3(BJ)": -1.48, "rev-vdW-DF2": -1.46, "RPBE": -0.73}, "agreement": "The slab's 3 methods with dispersion agree on the sign, and span 0.12 eV, or 8% of r²SCAN+rVV10's value. RPBE, without dispersion, has the same sign as r²SCAN+rVV10.", "zero_point_term_to_add_eV": {"r²SCAN+rVV10": 0.18}}, {"quantity": "reaction energy", "definition": "The energy of the products apart less that of the reactants apart. It's negative where the step releases energy. The surface after was relaxed from this path's end, and may not be in its lowest form.", "eV": {"r²SCAN+rVV10": -0.52, "HSE06-D3(BJ)": -0.49, "rev-vdW-DF2": -0.5, "RPBE": -0.57}, "agreement": "The slab's 3 methods with dispersion agree on the sign, and span 0.03 eV, or 6% of r²SCAN+rVV10's value. RPBE, without dispersion, has the same sign as r²SCAN+rVV10.", "zero_point_term_to_add_eV": {"r²SCAN+rVV10": 0.02}}, {"quantity": "reaction energy before anything leaves", "definition": "The energy of the path's end less that of the reactants apart.", "eV": {"r²SCAN+rVV10": -1.97, "HSE06-D3(BJ)": -1.81, "rev-vdW-DF2": -1.8, "RPBE": -1.09}, "agreement": "The slab's 3 methods with dispersion agree on the sign, and span 0.17 eV, or 9% of r²SCAN+rVV10's value. RPBE, without dispersion, has the same sign as r²SCAN+rVV10.", "zero_point_term_to_add_eV": {"r²SCAN+rVV10": 0.19}}, {"quantity": "desorption energy of what leaves", "definition": "The energy of the products apart less that of the path's end. It includes the surface's relaxation afterwards, and no barrier to it was searched for.", "eV": {"r²SCAN+rVV10": 1.45, "HSE06-D3(BJ)": 1.32, "rev-vdW-DF2": 1.31, "RPBE": 0.53}, "agreement": "The slab's 3 methods with dispersion agree on the sign, and span 0.14 eV, or 10% of r²SCAN+rVV10's value. RPBE, without dispersion, has the same sign as r²SCAN+rVV10.", "zero_point_term_to_add_eV": {"r²SCAN+rVV10": -0.17}}], "notes": ["Where two minima follow each other on the path, the saddle between them wasn't located. They can differ in conformation or in bonding.", "A separate search over sites and conformers found no product of this equation alone that lies more than 0.05 eV below this path's.", "No rate is given, since the barrier or the vibrations that were calculated don't support one."], "states": {"about": "All of these are r²SCAN+rVV10's, unless a key names another method. An atom's number is its place in the cell, and a bonded neighbour is any atom within about 1.3 times the sum of the covalent radii, which at a saddle can be a mere contact. Energies count from the surface before the step, with any arriving gas far away. An imaginary wavenumber is from DFT's curvature along a direction that the optimiser's model gave, so its size is roughly a lower limit. Stiff vibrations are the harmonic ones above 1300 cm⁻¹, of the atoms around the reacting bonds alone. A slab's gap and edges are those of the whole thin slab at its k-points, surface states and underside included, so they aren't the material's own. Where a molecule has no bound empty level, its LUMO is a state of its box. The dipole is the whole cell's, and is positive where its positive end is on top. Bader's charges are from VASP's smooth valence density, in basins that critic2 found, and in tests lay up to 0.23 e from those of our DFT code (about 6% of Si's, and 10% of H's). ", "in_order": [{"state": "the surface before the step", "is": "a minimum", "lengths_Å": {"O170–Al155": 1.7}, "stiff_vibrations_per_cm": [3627, 3880], "bonded_neighbours_Å": {"Al155": "O170 1.70, O141 1.74, O136 1.75, O151 1.85", "O170": "H177 0.96, Al155 1.70"}, "bader_charges_e": {"Al155": 2.48, "O170": -1.45}, "gap_eV": {"r²SCAN+rVV10": 5.72, "HSE06-D3(BJ)": 6.73}, "band_edges_from_the_vacuum_eV": {"r²SCAN+rVV10": {"highest_filled": -7.48, "lowest_empty": -1.76}, "HSE06-D3(BJ)": {"highest_filled": -8.36, "lowest_empty": -1.63}}, "dipole_e_Å": -0.02}, {"state": "the first arriving gas", "is": "a molecule of HF", "lengths_Å": {"F183–H184": 0.92}, "stiff_vibrations_per_cm": [4055], "bonded_neighbours_Å": {"F183": "H184 0.92", "H184": "F183 0.92"}, "bader_charges_e": {"F183": -0.77, "H184": 0.77}, "homo_lumo_gap_eV": {"r²SCAN+rVV10": 9.72, "HSE06-D3(BJ)": 10.73}}, {"state": "the second arriving gas", "is": "a molecule of NH₃", "lengths_Å": {"N185–H186": 1.01}, "stiff_vibrations_per_cm": [1663, 1665, 3449, 3570, 3574], "bonded_neighbours_Å": {"N185": "H187 1.01, H186 1.01, H188 1.01", "H186": "N185 1.01"}, "bader_charges_e": {"N185": -1.23, "H186": 0.41}, "homo_lumo_gap_eV": {"r²SCAN+rVV10": 6.21, "HSE06-D3(BJ)": 6.75}}, {"state": "the adsorbed complex", "is": "a minimum off the path, the lowest that was found with the gas whole, which may lie at another site", "energy_eV": -1.58, "lengths_Å": {"N185–H184": 5.64, "F183–H184": 1.03, "N185–H186": 1.02, "H184–O170": 1.38, "F183–H163": 1.72}, "bonded_neighbours_Å": {"H163": "O151 0.99", "O170": "H177 0.96, Al155 1.76", "F183": "H184 1.03", "H184": "F183 1.03", "N185": "H187 1.01, H186 1.02, H188 1.02", "H186": "N185 1.02"}, "bader_charges_e": {"H163": 0.69, "O170": -1.42, "F183": -0.81, "H184": 0.73, "N185": -1.33, "H186": 0.47, "sum over the atoms from the gas": -0.04}, "gap_eV": {"r²SCAN+rVV10": 4.9, "HSE06-D3(BJ)": 5.85}, "dipole_e_Å": 0.09}, {"state": "the path's start", "is": "a minimum", "energy_eV": -2.51, "lengths_Å": {"Al155–F183": 1.82, "N185–H184": 1.02, "O170–H186": 1.51, "F183–H184": 2.01, "N185–H186": 1.1, "O170–Al155": 1.81}, "bonded_neighbours_Å": {"Al155": "O141 1.77, O136 1.80, O170 1.81, O151 2.02, F183 1.82", "O170": "H177 0.96, Al155 1.81", "F183": "Al155 1.82", "H184": "N185 1.02", "N185": "H188 1.01, H184 1.02, H187 1.05, H186 1.10", "H186": "N185 1.10"}, "bader_charges_e": {"Al155": 2.51, "O170": -1.42, "F183": -0.84, "H184": 0.53, "N185": -1.34, "H186": 0.58, "sum over the atoms from the gas": -0.02}, "gap_eV": {"r²SCAN+rVV10": 5.25, "HSE06-D3(BJ)": 6.14}, "dipole_e_Å": 0.8}, {"state": "the saddle", "is": "a saddle", "energy_eV": -1.82, "lengths_Å": {"Al155–F183": 1.69, "N185–H184": 1.01, "O170–H186": 1.01, "F183–H184": 2.31, "N185–H186": 1.74, "O170–Al155": 2.75}, "angles_deg": {"H184–F183–Al155": 138, "O170–Al155–F183": 73, "F183–H184–N185": 107, "H186–N185–H184": 101, "N185–H186–O170": 168, "Al155–O170–H186": 90}, "bonded_neighbours_Å": {"Al155": "F183 1.69, O141 1.74, O136 1.75, O151 1.85", "O170": "H177 0.98, H186 1.01", "F183": "Al155 1.69", "H184": "N185 1.01", "N185": "H188 1.01, H184 1.01, H187 1.02", "H186": "O170 1.01"}, "bader_charges_e": {"Al155": 2.5, "O170": -1.38, "F183": -0.86, "H184": 0.45, "N185": -1.29, "H186": 0.67}, "gap_eV": {"r²SCAN+rVV10": 5.53, "HSE06-D3(BJ)": 6.47}, "dipole_e_Å": 0.29}, {"state": "intermediate 1", "is": "a minimum", "energy_eV": -1.94, "lengths_Å": {"Al155–F183": 1.67, "N185–H184": 1.01, "O170–H186": 1.02, "F183–H184": 2.31, "N185–H186": 1.69, "O170–Al155": 3.19}}, {"state": "the path's end", "is": "a minimum", "energy_eV": -1.97, "lengths_Å": {"Al155–F183": 1.67, "N185–H184": 1.01, "O170–H186": 1.02, "F183–H184": 2.13, "N185–H186": 1.67, "O170–Al155": 3.31}, "bonded_neighbours_Å": {"Al155": "F183 1.67, O141 1.73, O136 1.73, O151 1.81", "O170": "H177 0.98, H186 1.02", "F183": "Al155 1.67", "H184": "N185 1.01", "N185": "H188 1.01, H184 1.01, H187 1.02", "H186": "O170 1.02"}, "bader_charges_e": {"Al155": 2.49, "O170": -1.35, "F183": -0.86, "H184": 0.48, "N185": -1.29, "H186": 0.66}, "gap_eV": {"r²SCAN+rVV10": 5.56, "HSE06-D3(BJ)": 6.52}, "dipole_e_Å": 0.55}, {"state": "the surface after the step", "is": "a minimum", "lengths_Å": {"Al155–F183": 1.66}, "stiff_vibrations_per_cm": [3615], "bonded_neighbours_Å": {"Al155": "F183 1.66, O141 1.73, O136 1.74, O151 1.83", "F183": "Al155 1.66"}, "bader_charges_e": {"Al155": 2.49, "F183": -0.85}, "gap_eV": {"r²SCAN+rVV10": 5.74, "HSE06-D3(BJ)": 6.75}, "band_edges_from_the_vacuum_eV": {"r²SCAN+rVV10": {"highest_filled": -7.71, "lowest_empty": -1.97}, "HSE06-D3(BJ)": {"highest_filled": -8.59, "lowest_empty": -1.83}}, "dipole_e_Å": -0.2}, {"state": "the first leaving gas", "is": "a molecule of H₂O", "lengths_Å": {"O170–H186": 0.96}, "stiff_vibrations_per_cm": [1635, 3784, 3887], "bonded_neighbours_Å": {"O170": "H177 0.96, H186 0.96", "H186": "O170 0.96"}, "bader_charges_e": {"O170": -1.26, "H186": 0.63}, "homo_lumo_gap_eV": {"r²SCAN+rVV10": 7.2, "HSE06-D3(BJ)": 7.96}}, {"state": "the second leaving gas", "is": "a molecule of NH₃", "lengths_Å": {"N185–H184": 1.01}, "stiff_vibrations_per_cm": [1664, 1666, 3449, 3571, 3573], "bonded_neighbours_Å": {"H184": "N185 1.01", "N185": "H187 1.01, H188 1.01, H184 1.01"}, "bader_charges_e": {"H184": 0.42, "N185": -1.24}, "homo_lumo_gap_eV": {"r²SCAN+rVV10": 6.21, "HSE06-D3(BJ)": 6.75}}]}, "structures": {"about": "Positions in Å of the reacting groups and the atoms that hold them, with the vacuum along +z. The minima and saddles are r²SCAN+rVV10's. The slab is periodic in its plane, so two bonded atoms may be printed a cell apart.", "the path's start": "O136 8.76 5.68 15.38; O141 10.60 3.53 15.41; O151 7.77 3.12 15.48; Al155 9.25 4.21 16.31; O170 8.98 3.18 17.77; H177 8.85 2.23 17.61; F183 10.15 5.33 17.43; H184 11.22 4.59 18.96; N185 11.18 3.58 19.10; H186 10.24 3.29 18.59; H187 12.02 3.15 18.64; H188 11.17 3.35 20.09", "the saddle": "O136 8.77 5.72 15.33; O141 10.59 3.51 15.39; O151 7.81 3.07 15.58; Al155 9.17 4.20 16.11; O170 8.50 2.29 17.96; H177 8.81 1.37 17.85; F183 9.60 4.82 17.62; H184 10.52 4.05 19.59; N185 10.63 3.04 19.50; H186 9.20 2.64 18.59; H187 11.48 2.91 18.95; H188 10.80 2.66 20.42", "the path's end": "O136 8.79 5.75 15.36; O141 10.58 3.53 15.39; O151 7.80 3.03 15.59; Al155 9.12 4.19 16.04; O170 7.63 1.83 17.82; H177 8.19 1.03 17.71; F183 9.21 4.38 17.70; H184 9.21 3.70 19.72; N185 9.06 2.72 19.91; H186 8.06 2.26 18.64; H187 9.94 2.25 19.71; H188 8.85 2.59 20.89"}, "notes_on_the_results": {"doubts": ["At the path's start F183–H184 parted already. No saddle was located for that, and one may lie higher.", "Another proposed path, which might be lower, came to nothing in DFT. The path has a hump, at which no saddle was found."]}, "run_times": ["search for the step's paths with the learned potential PET-MAD and D3(BJ) (188 atoms): 23,640 s on 16 vCPUs (AMD EPYC).", "starts for a second search with the learned potential PET-MAD and D3(BJ) (188 atoms): 505 s on 8 vCPUs (AMD EPYC).", "searches for saddles and their ends with a learned potential, and not DFT (188 atoms): 163 s on one shared H100.", "single points on a second search's paths with the learned potential PET-MAD and D3(BJ) (188 atoms): 350 s on 4 vCPUs (AMD EPYC).", "r²SCAN+rVV10 relaxation in VASP, with the learned potential PET-MAD choosing the steps, 9 runs (181 to 188 atoms): 490 to 2,521 s each on 32 vCPUs (AMD EPYC, Intel Xeon).", "r²SCAN+rVV10 single point in VASP, after a rough start in RPBE, 13 runs (181 to 188 atoms): 279 to 1,142 s each on 32 vCPUs (AMD EPYC, Intel Xeon).", "r²SCAN+rVV10 relaxation of a molecule in VASP, with the learned potential PET-MAD choosing the steps, 5 runs (2 to 4 atoms): 81 to 112 s each on 8 vCPUs (AMD EPYC, Intel Xeon).", "r²SCAN+rVV10 single point of a molecule in VASP, after a rough start in RPBE, 5 runs (2 to 4 atoms): 94 to 108 s each on 8 vCPUs (AMD EPYC, Intel Xeon).", "r²SCAN+rVV10 search for saddles and their ends in VASP, with the learned potential PET-MAD choosing the steps (188 atoms): 36,586 s on 32 vCPUs (AMD EPYC).", "search for the lowest product with the learned potential PET-MAD and D3(BJ), 2 runs (184 to 188 atoms): 353 to 435 s each on 16 vCPUs (AMD EPYC).", "first guesses at the step's saddles with the learned potential PET-MAD and D3(BJ) (184 atoms): 706 s on 16 vCPUs (AMD EPYC).", "relaxations with a learned potential, and not DFT (181 atoms): 17 s on one shared H100.", "checks of the proposed structures with the learned potential PET-MAD and D3(BJ) (184 atoms): 43 s on 8 vCPUs (AMD EPYC).", "relaxations with the learned potential PET-MAD and D3(BJ) (181 atoms): 48 s on 8 vCPUs (AMD EPYC).", "rev-vdW-DF2 single point of a molecule in VASP, after a rough start in RPBE, 4 runs (2 to 4 atoms): 33 to 40 s each on 8 vCPUs (AMD EPYC, Intel Xeon).", "RPBE single point of a molecule in VASP, after a rough start in RPBE, 4 runs (2 to 4 atoms): 17 to 21 s each on 8 vCPUs (AMD EPYC, Intel Xeon).", "HSE06-D3(BJ) single point of a molecule in VASP, after a rough start in RPBE, 4 runs (2 to 4 atoms): 27 to 30 s each on 8 vCPUs (AMD EPYC).", "rev-vdW-DF2 single point in VASP, after a rough start in RPBE, 6 runs (181 to 188 atoms): 281 to 401 s each on 16 vCPUs (AMD EPYC, Intel Xeon).", "RPBE single point in VASP, after a rough start in RPBE, 6 runs (181 to 188 atoms): 210 to 369 s each on 16 vCPUs (AMD EPYC, Intel Xeon).", "HSE06-D3(BJ) single point in VASP, after a rough start in RPBE, 6 runs (181 to 188 atoms): 854 to 1,415 s each on 32 vCPUs (AMD EPYC, Intel Xeon).", "r²SCAN+rVV10 force constants by finite differences in VASP, 6 runs (181 to 188 atoms): 4,202 to 15,104 s each on 32 vCPUs (AMD EPYC, Intel Xeon).", "r²SCAN+rVV10 force constants by finite differences in VASP, 4 runs (2 to 4 atoms): 263 to 527 s each on 8 vCPUs (AMD EPYC, Intel Xeon)."]}